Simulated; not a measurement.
{"formula": "NiMnF6", "space_group": "R-3", "property": "phonon spectrum", "method": {"name": "harmonic phonons by finite displacements in r²SCAN+U", "program": "The DFT code for the forces and phonopy 4.13 for the interpolation, with our own scripts for the force constants and sums", "known_error": "In our tests of r²SCAN on magnetic insulators, mostly with a U, the highest optical frequency at Γ, without any longitudinal shift, was typically 1% from the measured one and at worst 35% (17 crystals), and the entropy, which lacks the spins' part, up to 22% too low (4)."}, "notes": ["The force constants are from frozen waves at 8 distinct wavevectors, on a superlattice that is at least 14 Å across.", "The LO–TO splitting is from Born charges and ε∞ found by perturbation theory with PBEsol+U, on the crystal as relaxed in PBEsol+U, with a U of 3.9 eV on Mn and 6.2 eV on Ni, so the longitudinal modes and the highest frequency are less sure than the rest.", "The optical frequencies at Γ are without the shift of the longitudinal modes.", "The sums over the modes are given whether or not the crystal survives to each temperature, and leave out anharmonicity, thermal expansion and the spins' part.", "An instability between the calculated wavevectors could be missed, as could a weak one to a uniform strain.", "The Debye temperature is that of a Debye spectrum with the same mean frequency, and can lie far from the usual one, which rests on the sound waves.", "The dispersion's lines are in the reciprocal axes of the conventional cell, and run from Γ up to the wave that doubles the primitive cell. A point with * is interpolated, which is least sure for the lowest branches, and can make a real mode imaginary. At ζ = 0 the longitudinal modes have their shift for that direction.", "Wavevectors q are in the reciprocal axes of the conventional cell.", "The remaining notes are on the crystal's structure and ground state.", "In our tests on five chlorides and bromides, the gap in r²SCAN with a U was up to 1.5 eV too narrow. We have tested no fluoride, whose gap may be several eV too narrow.", "r²SCAN+U can choose the wrong magnetic order, or give one to a crystal that really has none."], "structure": {"cell": {"a": 4.906, "c": 13.204}, "sites": [["Ni", "3a", 0, 0, 0], ["Mn", "3b", 0, 0, 0.5], ["F", "18f", 0.0184, 0.3796, 0.2461]], "relaxed_in": "r²SCAN+U (U = 2.4 eV on Ni and 1.7 eV on Mn)", "starting_structure": "a calculated one from the Materials Cloud three-dimensional crystals database, as copied in the data set Massive Atomic Diversity"}, "values": {"has_imaginary_modes": false, "highest_frequency_cm-1": 710, "optical_frequencies_at_gamma_cm-1": [144, 144, 209, 209, 214, 220, 255, 255, 295, 307, 327, 327, 370, 389, 389, 513, 513, 591, 591, 596, 616], "highest_longitudinal_frequency_at_gamma_cm-1": 707, "frequencies_at_zone_boundary_cm-1": {"q = (0, 1/2, 1)": [90, 91, 137, 141, 148, 188, 195, 207, 210, 254, 266, 272, 304, 305, 331, 372, 394, 403, 514, 573, 600, 604, 605, 625], "q = (1/2, 0, 1/2)": [109, 125, 129, 131, 143, 170, 201, 221, 230, 250, 280, 286, 307, 327, 340, 358, 362, 379, 530, 533, 583, 590, 619, 696], "q = (0, 0, 3/2)": [122, 122, 126, 126, 155, 174, 219, 219, 242, 242, 257, 274, 339, 341, 341, 355, 356, 356, 532, 532, 582, 582, 619, 710]}, "dispersion_cm-1": {"(ζ, 0, 0)": {"ζ = 0": [0, 0, 0, 144, 144, 209, 214, 215, 220, 255, 273, 295, 307, 327, 327, 370, 389, 399, 513, 513, 591, 596, 616, 697], "ζ = 3/8*": [81, 97, 122, 139, 144, 178, 206, 223, 228, 246, 269, 295, 304, 328, 341, 345, 381, 386, 522, 530, 589, 595, 617, 686], "ζ = 3/4": [79, 114, 131, 139, 159, 175, 196, 220, 236, 252, 259, 288, 305, 329, 343, 357, 360, 392, 525, 532, 585, 605, 616, 684], "ζ = 9/8*": [82, 96, 129, 141, 147, 183, 207, 216, 242, 251, 257, 284, 317, 328, 340, 355, 372, 381, 522, 532, 588, 592, 617, 698], "ζ = 3/2": [90, 91, 137, 141, 148, 188, 195, 207, 210, 254, 266, 272, 304, 305, 331, 372, 394, 403, 514, 573, 600, 604, 605, 625]}, "(ζ, ζ, 0)": {"ζ = 0": [0, 0, 0, 144, 144, 209, 214, 215, 220, 255, 273, 295, 307, 327, 327, 370, 389, 399, 513, 513, 591, 596, 616, 697], "ζ = 1/6*": [58, 86, 97, 139, 146, 189, 209, 215, 233, 243, 279, 297, 299, 324, 338, 357, 375, 393, 521, 524, 589, 598, 617, 689], "ζ = 1/4": [81, 116, 131, 134, 150, 172, 199, 211, 238, 245, 274, 292, 296, 329, 340, 347, 374, 394, 528, 530, 585, 604, 617, 679], "ζ = 1/3*": [103, 116, 126, 148, 152, 165, 192, 205, 238, 249, 265, 284, 302, 320, 333, 354, 386, 396, 527, 540, 589, 609, 616, 660], "ζ = 1/2": [90, 91, 137, 141, 148, 188, 195, 207, 210, 254, 266, 272, 304, 305, 331, 372, 394, 403, 514, 573, 600, 604, 605, 625]}, "(0, 0, ζ)": {"ζ = 0": [0, 0, 0, 144, 144, 209, 209, 220, 233, 255, 255, 307, 308, 327, 327, 377, 389, 389, 513, 513, 591, 591, 616, 707], "ζ = 3/8*": [35, 35, 52, 144, 144, 209, 209, 209, 243, 255, 255, 301, 313, 328, 328, 375, 385, 385, 515, 515, 591, 591, 617, 707], "ζ = 3/4*": [69, 69, 99, 144, 144, 195, 211, 211, 252, 253, 253, 291, 322, 330, 330, 368, 376, 376, 520, 520, 589, 589, 618, 708], "ζ = 9/8*": [100, 100, 136, 138, 138, 183, 215, 215, 247, 247, 256, 280, 333, 336, 336, 359, 363, 363, 528, 528, 585, 585, 619, 709], "ζ = 3/2": [122, 122, 126, 126, 155, 174, 219, 219, 242, 242, 257, 274, 339, 341, 341, 355, 356, 356, 532, 532, 582, 582, 619, 710]}}, "density_of_states": {"bin_width_cm-1": 40, "percent_of_modes": [0, 2, 7, 12, 7, 10, 9, 9, 10, 9, 0, 0, 2, 7, 6, 7, 2, 2]}, "mean_frequency_cm-1": 327, "mean_frequency_by_element_cm-1": {"Ni": 230, "Mn": 388, "F": 333}, "debye_temperature_of_the_mean_frequency_K": 628, "widest_gap_cm-1": 110, "branch_groups": [{"branches": 18, "range_cm-1": [0, 403], "kinetic_energy_percent": {"F": 74, "Ni": 16}}, {"branches": 2, "range_cm-1": [513, 573], "kinetic_energy_percent": {"F": 97}}, {"branches": 4, "range_cm-1": [582, 710], "kinetic_energy_percent": {"F": 70, "Mn": 29}}], "zero_point_energy_meV_per_atom": 60.9, "vibrational_free_energy_meV_per_atom": {"50 K": 61, "100 K": 59, "200 K": 50, "298 K": 33, "600 K": -57, "1000 K": -233}, "vibrational_entropy_J_per_K_mol_atoms": {"50 K": 1.1, "100 K": 4.7, "200 K": 13.2, "298 K": 20.4, "600 K": 35.8, "1000 K": 48.0}, "isochoric_heat_capacity_J_per_K_mol_atoms": {"50 K": 2.7, "100 K": 8.4, "200 K": 16.1, "298 K": 19.9, "600 K": 23.4, "1000 K": 24.4}, "isochoric_specific_heat_at_298_K_J_per_g_K": 0.698, "mean_on_site_force_constant_N_per_m": {"Ni": 220, "Mn": 632, "F": 157}, "rms_displacement_along_one_axis_at_298_K_Å": {"Ni": 0.079, "Mn": 0.072, "F": 0.102}, "rms_displacement_along_one_axis_at_0_K_Å": {"Ni": 0.04, "Mn": 0.036, "F": 0.061}, "rms_displacement_by_axis_at_298_K_Å": {"Ni": {"c": 0.076, "perpendicular to c": 0.08}, "Mn": {"c": 0.069, "perpendicular to c": 0.074}, "F": {"c": 0.104, "perpendicular to c": 0.102}}}, "ground_state": {"method": "r²SCAN+U", "program": "dft", "energy_above_hull_meV_per_atom": 0, "magnetic_order": "ferromagnetic"}, "notes_on_the_results": {"notes": ["The zone's boundary is listed only where a wave doubles the cell. The softest mode there has 43% of its kinetic energy on F, 32% on Ni and 26% on Mn.", "The forces are those of its calculated ferromagnetic order at 0 K."]}, "run_times": {"this_property": ["r²SCAN+U single point (8 atoms, 256 k-points, spin-polarised): 24 s on 4 vCPUs (Intel Xeon).", "r²SCAN+U single point, 90 runs (spin-polarised): from 11 s (8 atoms, 256 k-points) to 2.4 min (32 atoms, 64 k-points) on 16 vCPUs, summing to 79 min.", "PBEsol+U single point, 2 runs (8 atoms, spin-polarised): 5 s (100 k-points) and 13 s (432 k-points) on 4 vCPUs (AMD EPYC).", "PBEsol+U relaxation (8 atoms, 100 k-points, spin-polarised, 7 steps): 10 s on 4 vCPUs (AMD EPYC).", "PBEsol+U single point with band energies, 3 runs (8 atoms, 432 k-points, spin-polarised): from 9 s (bands at 30 k-points) to 18 s (bands at 145 k-points) on 4 vCPUs (AMD EPYC), summing to 37 s.", "PBEsol+U DFPT permittivity and Born charges with their ground state (8 atoms, 196 k-points, spin-polarised): 69 s on 16 vCPUs (AMD EPYC).", "phonopy, phonon spectrum and thermal properties from given force constants (8 atoms): 5 s on 4 vCPUs (AMD EPYC).", "phonopy, phonon density of states from given force constants (8 atoms): 3 s on 4 vCPUs (AMD EPYC).", "phonopy, phonon dispersion from given force constants (8 atoms): 2 s on 4 vCPUs (AMD EPYC).", "Together these used 21 vCPU-hours."]}}